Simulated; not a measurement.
{"formula": "Tc2O3F3", "space_group": "R-3", "property": "relaxed structure and formation energy", "method": {"name": "r²SCAN", "program": "dft", "known_error": "On oxides and halides in our tests, it missed measured formation enthalpies by 0.07 eV per atom and volumes by 1% on average. Its competing phases and elements may have used any of our builds. Put on one zero, their energies agreed within 0.13 meV per atom in nine of ten, but about one magnetic run in fifty ended in another state."}, "notes": ["A learned potential took the relaxation's first steps, and DFT finished it. No distortion of lower symmetry was looked for, except any that an order of spins or orbitals brings, so the crystal may be unstable against one.", "The hull is built from a list of measured and predicted phases of these elements, in the same method. Most of those were relaxed by a learned potential and then loosely by DFT, which in a few left the potential's cell as it was.", "In our tests the cohesive energies of 22 transition metals missed by 0.4 eV per atom on average, and a compound carries its elements' errors in proportion.", "The density takes Tc's mass number as 98.", "The states at the Fermi level are averaged over about 0.1 eV.", "A label such as Tc1 counts that element's sites, in the structure's order.", "The formation energy is relative to hcp Tc, O₂ molecules and F₂ molecules.", "Our list of phases has no other structure of this formula, so none was compared.", "Technetium has no stable isotope, so this crystal is radioactive.", "Without a U, r²SCAN can turn an insulating oxide or halide with moments into a metal.", "r²SCAN can give a metal moments that are too large, or that the real one lacks, and can choose the wrong order."], "structure": {"cell": {"a": 10.752, "c": 13.067}, "sites": [["Tc", "6c", 0, 0, 0.2347], ["Tc", "18f", 0.0012, 0.4961, 0.2371], ["O", "18f", 0.0206, 0.7594, 0.4796], ["O", "18f", 0.0509, 0.8864, 0.1692], ["F", "18f", 0.0273, 0.7696, 0.9748], ["F", "18f", 0.043, 0.88, 0.6635]], "relaxed_in": "r²SCAN", "before_relaxation": {"source": "a guess, made by putting other elements into another crystal's structure, and relaxing or resizing it with learned potentials", "space_group": "R-3", "cell": {"a": 10.772, "c": 13.182}, "sites": [["Tc", "6c", 0, 0, 0.2349], ["Tc", "18f", 0.0002, 0.497, 0.2355], ["O", "18f", 0.0147, 0.7583, 0.4858], ["O", "18f", 0.0616, 0.8956, 0.1657], ["F", "18f", 0.0227, 0.7628, 0.9797], ["F", "18f", 0.052, 0.8865, 0.6656]]}}, "values": {"formation_energy_eV_per_atom": -1.987, "energy_above_hull_meV_per_atom": 0, "cohesive_energy_eV_per_atom": 4.95, "band_gap_eV": 0.0, "states_at_fermi_level_per_eV_per_atom": 0.35, "unenhanced_sommerfeld_coefficient_mJ_per_K2_per_mol_of_atoms": 0.83, "density_g_per_cm3": 4.58, "volume_Å3_per_atom": 13.63, "magnetic_order": "antiferromagnetic", "kind_of_order_is_decided_in_this_method": true, "net_moment_μB_per_formula_unit": 0.0, "dimensions_of_bonding": 3, "is_polar": false, "nearest_neighbours_Å": {"Tc–O": 1.79, "Tc–F": 2.03}, "neighbours": {"Tc1": "3 O at 1.79 Å and 3 F at 2.06 Å [TcO₃F₃ octahedron, uneven bonds, angles 83 to 99°]", "Tc2": "3 O (1 at 1.82, 1 at 1.83 and 1 at 1.87 Å) and 3 F (1 at 2.03, 1 at 2.04 and 1 at 2.07 Å) [TcO₃F₃ octahedron, uneven bonds, angles 83 to 98°]", "O1": "2 Tc at 1.82 and 1.83 Å (161° apart)", "O2": "2 Tc at 1.79 and 1.87 Å (160° apart)", "F1": "2 Tc at 2.03 and 2.07 Å (155° apart)", "F2": "2 Tc at 2.04 and 2.06 Å (155° apart)"}, "shortest_distances_of_other_pairs_Å": {"Tc–Tc": 3.6}, "lowest_mixture_of_other_formulas": [{"formula": "TcO2F", "space_group": "Ima2", "share_of_atoms": 0.5, "formation_energy_eV_per_atom": -1.829, "structure_is_from": "Alexandria"}, {"formula": "TcOF2", "space_group": "Cc", "share_of_atoms": 0.5, "formation_energy_eV_per_atom": -2.132, "structure_is_from": "our own calculations"}], "energy_above_that_mixture_meV_per_atom": -7}, "notes_on_the_results": {"notes": ["Through its 3 O and 3 F, each Tc shares corners with 6 Tc (Tc–O/F–Tc 155 to 161°).", "The relaxed crystal is itself among the listed phases, one built by analogy with a form of Ru₂O₃F₃.", "Its Fermi level lies about 0.4 eV below a gap of about 0.5 eV, with 4 holes between them for every 32 atoms."]}, "run_times": {"relaxation_and_ground_state": ["The learned potential PET-MAD, first guess at the structure, which DFT may not use (32 atoms): 12 s on 4 vCPUs (AMD EPYC).", "r²SCAN single point, 47 runs: from 3 s (32 atoms, 54 k-points, light settings) to 2.7 min (32 atoms, 54 k-points, spin-polarised, light settings) on 16 vCPUs, summing to 40 min.", "r²SCAN relaxation, 6 runs: from 26 s (32 atoms, 108 k-points, spin-polarised, 7 steps) to 5.7 min (32 atoms, 108 k-points, spin-polarised, 16 steps) on 16 vCPUs, summing to 13 min.", "r²SCAN single point with band energies (32 atoms, 250 k-points, bands at 78 k-points, spin-polarised): 3.9 min on 16 vCPUs (Intel Xeon).", "Together these used 15 vCPU-hours."]}}